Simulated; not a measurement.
{"formula": "CaAuBi", "space_group": "F-43m", "property": "phonon-limited electrical resistivity", "method": {"name": "Harmonic phonons and their coupling to the electrons by linear response in PBEsol, with spin–orbit coupling, and then the Boltzmann equation, whose result our own script scales to the converged plasma energy", "program": "dft", "known_error": "In our tests on 16 heavy metals it gave 0.6 to 1.3 times the measured resistivities, and typically 0.85 times."}, "notes": ["The mesh of phonons stands for a supercell 15 Å wide. The electrons' smearing of 0.4 eV, with which the phonons were calculated, can hide a weak charge-density wave. For the sums over the Fermi surface, the phonons and their coupling were interpolated onto a much denser mesh.", "In our tests on 19 superconductors, which were without spin–orbit coupling, λ in PBEsol missed the value inferred from experiment by a factor of 1.4 on average.", "It's in PBEsol since the DFT code's linear response in r²SCAN doesn't take spin–orbit coupling."], "caution": "Some of these results are doubtful; see the notes after them.", "values": {"resistivity_300K_microohm_cm": 27, "resistivity_rise_300K_percent_per_K": 0.35, "resistivity_77K_microohm_cm": 5.5, "resistivity_of_8nm_wire_along_best_of_three_axes_300K_microohm_cm": null, "current_weighted_mean_free_path_300K_nm": 32, "drude_lifetime_300K_fs": 50, "electronic_thermal_conductivity_by_wiedemann_franz_300K_W_per_m_K": 28, "plasma_energy_eV": 1.9, "root_mean_square_fermi_speed_1e6_m_per_s": 0.62, "states_of_both_spins_at_fermi_level_per_eV_per_atom": 0.1, "electron_phonon_coupling_lambda": 0.08, "transport_electron_phonon_coupling": 0.08, "phonon_energy_below_which_half_of_the_transport_coupling_lies_meV": 11, "phonon_energy_below_which_half_of_the_resistivity_at_77K_lies_meV": 9.9}, "structure": {"cell": {"a": 6.866}, "sites": [["Ca", "4a", 0, 0, 0], ["Au", "4c", 0.25, 0.25, 0.25], ["Bi", "4b", 0.5, 0.5, 0.5]], "relaxed_in": "r²SCAN+rVV10", "starting_structure": "a measured one from the Crystallography Open Database"}, "ground_state": {"method": "r²SCAN+rVV10", "program": "dft", "energy_above_hull_meV_per_atom": 0, "magnetic_order": "none"}, "notes_on_the_results": {"notes": ["The ground state is a semimetal, whose bands overlap by under 0.5 eV, so the values depend strongly on where the functional puts the bands' edges. Two such crystals that we compared with measurements got only about a third of their measured resistivities.", "The values aren't for the structure given, but for the one to which it relaxes again in PBEsol without dispersion forces or spin–orbit coupling, where its volume is 0.9% smaller.", "In μΩ cm, the resistivity is 1207 times the transport coupling, λ_tr, over the square of the plasma energy in eV, times 0.98 for how fully 300 K excites the phonons, and times 0.99 for the rest: the current favours the states that scatter least, and the bands change within kT of the Fermi level. The rise with temperature and the value at 77 K are by Ziman's formula, which at 77 K lay 10 to 80% above the full Boltzmann equation in our tests.", "A square wire 8 nm wide along an edge of the cubic cell would have 106 μΩ cm, if its walls scatter every electron diffusely. That isn't converged, so it isn't among the values.", "The mean free path isn't scaled to the converged plasma energy, and its convergence with the mesh for the Fermi surface wasn't checked. With an eighth of the points on the mesh for the Fermi surface, the resistivity comes out 15% lower, and the wire's differs by 51%. That is usually mostly the coarser mesh's own error, and no error bar. The full mesh's density of states is within 3% of the converged one. The phonons' own mesh wasn't refined. The phonons were calculated directly at none of the wavevectors that would double the primitive cell, so an instability there could be missed.", "The remaining notes are on the crystal's structure and ground state.", "Learned potentials relaxed some other structures of this formula and put them higher, and DFT didn't calculate them, so one may still be lower."]}, "run_times": {"this_property": ["PBEsol single point (3 atoms, 5×5×5 k-mesh): 5 s on 4 vCPUs (AMD EPYC).", "PBEsol relaxation, 2 runs (3 atoms, 4 steps): 7 s (8×8×8 k-mesh) and 12 s (14×14×14 k-mesh) on 4 vCPUs (AMD EPYC).", "PBEsol+SOC DFPT electron–phonon coupling with its ground state, Boltzmann resistivity and Eliashberg equations (3 atoms, 9×9×9 k-mesh, 3×3×3 q-mesh, 24×24×24 fine k- and q-mesh): 12 min on 60 vCPUs (Intel Xeon).", "Together these used 12 vCPU-hours."]}}